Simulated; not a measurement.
{"formula": "CoMn2V3(PO4)6", "space_group": "P1", "property": "Bader charges", "method": {"name": "r²SCAN+U (U = 2.3 eV on Co, 1.7 eV on Mn and 1 eV on V), with Bader's analysis of the density", "program": "our DFT code", "known_error": "In our tests on over 100 crystals, our DFT code's and VASP's mean charges of an element differed by 0.01 e in the median, and by about 0.3 e at most, in perchlorates, where our DFT code's match a calculation with all the electrons."}, "notes": ["Sites are numbered by element in the order of the structure's list, and are given only where an element's atoms differ by 0.05 e or more.", "A Bader charge is not an oxidation state: in a salt it's usually smaller, and in an alloy it also counts how the atoms share the space.", "Our own script averages the atoms' charges, and gives any maximum of the density on a bond between two like atoms of a non-metal or metalloid to those atoms.", "The remaining notes are on the crystal's structure and ground state.", "In our tests on oxides, the gap in r²SCAN with a U missed measured ones by 0.5 eV on average, and was about as often too wide as too narrow.", "r²SCAN+U can choose the wrong magnetic order, or give one to a crystal that really has none.", "With a U, an order of the d orbitals can distort a crystal far more than it really does."], "caution": "The crystal's structure or ground state is in some doubt; see the notes after the results.", "structure": {"cell": {"a": 8.488, "b": 8.49, "c": 8.491, "alpha": 60.39, "beta": 60.39, "gamma": 60.33}, "sites": [["Co", "1a", 0, 0, 0], ["Mn", "1a", 0.1425, 0.1373, 0.137], ["Mn", "1a", 0.6416, 0.6391, 0.6402], ["V", "1a", 0.2872, 0.2837, 0.2835], ["V", "1a", 0.4984, 0.4948, 0.4956], ["V", "1a", 0.7894, 0.7867, 0.7862], ["P", "1a", 0.1017, 0.6781, 0.3963], ["P", "1a", 0.1885, 0.5982, 0.893], ["P", "1a", 0.3983, 0.0991, 0.6783], ["P", "1a", 0.6016, 0.8916, 0.1856], ["P", "1a", 0.682, 0.3958, 0.0993], ["P", "1a", 0.8969, 0.1839, 0.5973], ["O", "1a", 0.0216, 0.6379, 0.8357], ["O", "1a", 0.065, 0.1925, 0.4033], ["O", "1a", 0.1022, 0.8675, 0.2348], ["O", "1a", 0.1386, 0.5164, 0.3352], ["O", "1a", 0.1682, 0.7563, 0.9386], ["O", "1a", 0.1976, 0.4039, 0.0617], ["O", "1a", 0.2355, 0.1021, 0.8666], ["O", "1a", 0.2556, 0.6215, 0.4771], ["O", "1a", 0.3381, 0.1357, 0.5158], ["O", "1a", 0.3853, 0.5593, 0.7305], ["O", "1a", 0.4081, 0.0608, 0.1931], ["O", "1a", 0.4803, 0.2519, 0.6213], ["O", "1a", 0.5205, 0.3346, 0.1358], ["O", "1a", 0.5606, 0.902, 0.6982], ["O", "1a", 0.5636, 0.7294, 0.3821], ["O", "1a", 0.6252, 0.4771, 0.2528], ["O", "1a", 0.6421, 0.834, 0.0182], ["O", "1a", 0.7009, 0.5586, 0.9026], ["O", "1a", 0.7336, 0.3801, 0.5611], ["O", "1a", 0.7596, 0.9378, 0.1651], ["O", "1a", 0.8387, 0.0165, 0.638], ["O", "1a", 0.8714, 0.234, 0.1007], ["O", "1a", 0.905, 0.6969, 0.5594], ["O", "1a", 0.9444, 0.1613, 0.7552]], "relaxed_in": "r²SCAN+U (U = 2.3 eV on Co, 1.7 eV on Mn and 1 eV on V)", "starting_structure": "a calculated one from the Materials Project"}, "values": {"mean_charges_e": {"Co": 1.54, "Mn": 1.64, "V": 2.32, "P": 3.9, "O": -1.46}, "charges_of_unlike_sites_e": {"O1": -1.41, "O2": -1.47, "O3": -1.53, "O4": -1.42, "O5": -1.53, "O6": -1.46, "O7": -1.53, "O8": -1.42, "O9": -1.42, "O10": -1.47, "O11": -1.47, "O12": -1.42, "O13": -1.43, "O14": -1.48, "O15": -1.47, "O16": -1.42, "O17": -1.4, "O18": -1.48, "O19": -1.47, "O20": -1.52, "O21": -1.4, "O22": -1.53, "O23": -1.48, "O24": -1.52}, "mean_basin_volumes_Å3": {"Co": 8.7, "Mn": 11.4, "V": 6.9, "P": 2.8, "O": 15.1}}, "ground_state": {"method": "r²SCAN+U", "program": "our DFT code", "energy_above_hull_meV_per_atom": 24, "magnetic_order": "antiferromagnetic", "kind_of_order_is_decided_in_this_method": false}, "notes_on_the_results": {"notes": ["The remaining notes are on the crystal's structure and ground state.", "The crystal's structure is within 0.1 Å of space group R3.", "The crystal's relaxation began in space group R3 with 36 atoms in the primitive cell, and didn't keep that symmetry.", "The magnetic order is undecided, since the lowest states are too close to rank with confidence."]}, "run_times": {"this_property": ["Our DFT code, r²SCAN+U single point with Bader charges (72 atoms, 72 k-points, spin-polarised): 6.2 min on 32 vCPUs (AMD EPYC)."]}}